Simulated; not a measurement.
{"formula": "Pd14AuAl", "space_group": "Amm2", "property": "electric field gradients and quadrupole couplings", "method": {"name": "r²SCAN", "program": "our DFT code", "known_error": "These runs use our DFT code's usual PAW data, as the ground state did."}, "notes": ["The gradients are for atoms at rest. Vzz is the tensor's principal value of largest size. A coupling is the size of eQVzz/h, for the isotope's tabulated quadrupole moment Q (Stone, IAEA, INDC(NDS)-0833, 2021). A site's number counts its element's sites in the structure's order.", "Spin–orbit coupling is left out, which can move the gradients at and beside Au. In our tests it moved some heavy elements' by next to nothing, and Bi's in Bi₂Se₃ by over half.", "The gradients are those of the magnetic state, whose order, uneven filling of the orbitals or slight distortion can give a site a gradient or an asymmetry that the structure's symmetry forbids. Where it makes a site's atoms differ, the largest is given. An NQR line leaves out the hyperfine field of that order, which would split it."], "caution": "Some of these results are doubtful; see the notes after them.", "values": {"sites": {"Pd1": {"Vzz_1e21_V_per_m2": 0.54, "asymmetry": 0.7, "isotope": "105Pd", "quadrupole_coupling_size_MHz": 8.68, "highest_NQR_line_MHz": 2.41}, "Pd2": {"Vzz_1e21_V_per_m2": -1.18, "asymmetry": 0.7, "isotope": "105Pd", "quadrupole_coupling_size_MHz": 18.8, "highest_NQR_line_MHz": 5.23}, "Pd3": {"Vzz_1e21_V_per_m2": -2.02, "asymmetry": 0.45, "isotope": "105Pd", "quadrupole_coupling_size_MHz": 32.2, "highest_NQR_line_MHz": 9.31}, "Pd4": {"Vzz_1e21_V_per_m2": -1.27, "asymmetry": 0.5, "isotope": "105Pd", "quadrupole_coupling_size_MHz": 20.3, "highest_NQR_line_MHz": 5.83}, "Pd5": {"Vzz_1e21_V_per_m2": -0.99, "asymmetry": 0.24, "isotope": "105Pd", "quadrupole_coupling_size_MHz": 15.7, "highest_NQR_line_MHz": 4.67}, "Pd6": {"Vzz_1e21_V_per_m2": 3.17, "asymmetry": 0.72, "isotope": "105Pd", "quadrupole_coupling_size_MHz": 50.7, "highest_NQR_line_MHz": 14.0}, "Pd7": {"Vzz_1e21_V_per_m2": -1.49, "asymmetry": 0.71, "isotope": "105Pd", "quadrupole_coupling_size_MHz": 23.8, "highest_NQR_line_MHz": 6.59}, "Au": {"Vzz_1e21_V_per_m2": 9.72, "asymmetry": 0.18, "Vzz_axis": "along b (towards a neighbouring Al)", "isotope": "197Au", "quadrupole_coupling_size_MHz": 129, "highest_NQR_line_MHz": 64.6}, "Al": {"Vzz_1e21_V_per_m2": -0.75, "asymmetry": 0.96, "isotope": "27Al", "quadrupole_coupling_size_MHz": 2.65, "highest_NQR_line_MHz": 0.704}}}, "structure": {"cell": {"a": 9.065, "b": 5.541, "c": 9.566}, "sites": [["Pd", "2a", 0, 0, 0], ["Pd", "2a", 0, 0, 0.4997], ["Pd", "4c", 0.2467, 0, 0.6661], ["Pd", "4c", 0.255, 0, 0.1687], ["Pd", "4d", 0, 0.2489, 0.2502], ["Pd", "4e", 0.5, 0.2479, 0.583], ["Pd", "8f", 0.2532, 0.2462, 0.4162], ["Au", "2b", 0.5, 0, 0.8317], ["Al", "2b", 0.5, 0, 0.3334]], "relaxed_in": "r²SCAN", "starting_structure": "a calculated one from the Alexandria database"}, "ground_state": {"method": "r²SCAN", "program": "our DFT code", "energy_above_hull_meV_per_atom": 37, "magnetic_order": "ferromagnetic", "kind_of_order_is_decided_in_this_method": false}, "notes_on_the_results": {"notes": ["By Löwdin's projections in our DFT code, Au's d orbitals hold 9.67 electrons, and dxy + dx²−y² − (dxz + dyz)/2 − dz² is +0.04, with z along the axis of Vzz. These counts move charge from anions to cations, so they compare only between sites with like neighbours, and to about 0.03 electron. A positive imbalance makes Vzz more positive, but uneven p orbitals, which aren't counted, often outweigh it.", "The gradient at Pd1, Pd2, Pd3, Pd4, Pd5, Pd6 and Pd7 is what is left of large parts that cancel. In our repeats of gradients over 0.3 × 10²¹ V/m² that passed our other checks, our DFT code's and VASP's sizes differed by over a quarter at 3 of 36 sites of Pd.", "The gradient at Au is less sure than the known error says. Those of linear gold(I) were 11 to 38% too small, and those of square-planar gold(III) up to 1.9 mm/s off, most of all where the measured one is near zero.", "At Pd1, Pd2, Pd3, Pd4, Pd5, Pd6, Pd7 and Al, a coarser mesh of k-points may change the gradient by up to a quarter, or by 0.04 × 10²¹ V/m² where it is small.", "Where the asymmetry is near 1, Vzz's sign and axis say little.", "The remaining notes are on the crystal's structure and ground state.", "The magnetic order is undecided, since the lowest states are too close to rank with confidence. DFT often gives a metal weak moments that the real one lacks, so this one's may not be real."]}, "run_times": {"this_property": ["Our DFT code, r²SCAN single point with electric field gradients (16 atoms, 864 k-points, spin-polarised): 3.0 min on 16 vCPUs (Intel Xeon).", "Our DFT code, r²SCAN single point with electric field gradients on a coarser k-mesh as a check (16 atoms, 360 k-points, spin-polarised): 89 s on 16 vCPUs (Intel Xeon).", "Our DFT code, r²SCAN single point (16 atoms, 960 k-points, spin-polarised): 5.2 min on 16 vCPUs (Intel Xeon).", "Together these used 2.6 vCPU-hours."]}}